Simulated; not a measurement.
{"material": "amorphous Sr₀.₈Al₀.₂O₀.₆₇N₀.₂₉ on 4H-SiC", "family": "amorphous insulators on GaN and silicon carbide", "design": {"channel": "4H-SiC", "host": "Sr", "guest": "Al", "share": 0.2, "nitrogen": 0.3}, "what": "one periodic stack of amorphous Sr₀.₈Al₀.₂O₀.₆₇N₀.₂₉ and 4H-SiC(0001), with two interfaces", "formula": "Al10Sr42C120H24N18O42Si120", "method": "Quenched from the melt with the learned potential PET-MAD, and partly relaxed in r²SCAN with the channel's inner planes held. The barriers use this stack's line-up, HSE06 edges for the channel, and dielectric-dependent PBE0 edges for the vibrating glass. The channel is two mirrored halves, whose backs are capped with hydrogen and face each other across a gap.", "check_against_measurements": {"summary": "Barriers for holes were compared with 18 photoemission values from three groups, mostly of simple oxides on GaN. A change of insulator within one group's values was 0.63 eV off, against 1.03 eV for predicting no change, but among the metal oxides alone it was hardly better than predicting no change. Barriers for electrons failed the same check (1.6 eV off, no better than no change), and oxynitrides, the interface's own dipole and the other properties are unchecked.", "properties": {"barrier for holes": {"bar": "missed, with an error in a change of 0.63 eV, where 0.5 was allowed and predicting no change gives 1.03", "least_change_taken_as_resolved": "0.65 eV"}}, "failed": {"barrier for electrons": "an error in a change of 1.63 eV, against a bar of 0.50 and 1.60 for predicting no change"}}, "known_limit": "Against 12 measured cases on GaN and SiC, ten of this method's conduction edges were within about 0.8 eV, as often high as low. MgO's was about 3 eV too low, and that of an oxide of Al and Ti 1.5 eV too high. So a change in the barrier for electrons between insulators was no better than predicting none.", "caveats": ["By our own rule, a cell is partly crystallised if its cations' strongest Bragg peak is over half a perfect crystal's. Glassy ones have 0.15 to 0.4 of it, and some lie between.", "The hybrid's gaps of these glasses can miss those of real films by about 2 eV either way. Silica's is 9.9 eV against a measured 8.9 (Afanas'ev and Stesmans, 2000), and MgO's barriers on GaN are 2.3 eV for holes and 0.1 for electrons, against a measured 1.2 and 2.8 (Supardan and colleagues, 2019)."], "quench_ps": 13.8, "partly_crystallised": false, "strongest_bragg_peak_of_the_cations": 0.221, "barriers_ev": {"electrons": null, "holes": null}, "r2scan_gap_at_one_k_point_ev": 0.072, "largest_force_left_ev_angstrom": 0.11, "structure_from_learned_potential": {"lattice_angstrom": [[9.228, 5.328, 0.0], [-9.228, 5.328, 0.0], [0.0, 0.0, 52.441]], "sites_fractional": [["Si", 0.998, 0.4985, 0.522], ["Si", 0.1621, 0.8291, 0.5231], ["Si", 0.9986, 0.9985, 0.5222], ["Si", 0.1653, 0.336, 0.5239], ["Si", 0.3411, 0.6704, 0.5234], ["Si", 0.327, 0.1673, 0.5257], ["Si", 0.5003, 0.4999, 0.5119], ["Si", 0.6662, 0.838, 0.5218], ["Si", 0.4965, 0.0056, 0.525], ["Si", 0.6691, 0.3352, 0.5229], ["Si", 0.8276, 0.6668, 0.523], ["Si", 0.8342, 0.1673, 0.5248], ["C", 0.1695, 0.6654, 0.5112], ["C", 0.3275, 0.0004, 0.5117], ["C", 0.1644, 0.1687, 0.5115], ["C", 0.3324, 0.5004, 0.5099], ["C", 0.5006, 0.8387, 0.511], ["C", 0.4992, 0.3313, 0.5104], ["C", 0.666, 0.6703, 0.5095], ["C", 0.8335, 0.0016, 0.5105], ["C", 0.6678, 0.1683, 0.5113], ["C", 0.8322, 0.5024, 0.5105], ["C", 0.997, 0.831, 0.5103], ["C", 0.9995, 0.3335, 0.511], ["Si", 0.1676, 0.6671, 0.475], ["Si", 0.3317, 0.9999, 0.4756], ["Si", 0.166, 0.1664, 0.4753], ["Si", 0.3314, 0.4999, 0.4736], ["Si", 0.4999, 0.8354, 0.475], ["Si", 0.4995, 0.3308, 0.4739], ["Si", 0.6682, 0.6687, 0.4733], ["Si", 0.8333, 0.0012, 0.4748], ["Si", 0.6673, 0.1667, 0.4754], ["Si", 0.8335, 0.5003, 0.4747], ["Si", 0.0001, 0.833, 0.4747], ["Si", 0.9992, 0.3325, 0.475], ["C", 0.1667, 0.5, 0.4627], ["C", 0.3333, 0.8333, 0.4627], ["C", 0.1667, 1.0, 0.4627], ["C", 0.3333, 0.3333, 0.4627], ["C", 0.5, 0.6667, 0.4627], ["C", 0.5, 0.1667, 0.4627], ["C", 0.6667, 0.5, 0.4627], ["C", 0.8333, 0.8333, 0.4627], ["C", 0.6667, 1.0, 0.4627], ["C", 0.8333, 0.3333, 0.4627], ["C", 0.0, 0.6667, 0.4627], ["C", 0.0, 0.1667, 0.4627], ["Si", 0.1667, 0.5, 0.4265], ["Si", 0.3333, 0.8333, 0.4265], ["Si", 0.1667, 1.0, 0.4265], ["Si", 0.3333, 0.3333, 0.4265], ["Si", 0.5, 0.6667, 0.4265], ["Si", 0.5, 0.1667, 0.4265], ["Si", 0.6667, 0.5, 0.4265], ["Si", 0.8333, 0.8333, 0.4265], ["Si", 0.6667, 1.0, 0.4265], ["Si", 0.8333, 0.3333, 0.4265], ["Si", 0.0, 0.6667, 0.4265], ["Si", 0.0, 0.1667, 0.4265], ["C", 0.1667, 0.6667, 0.4145], ["C", 0.3333, 0.0, 0.4145], ["C", 0.1667, 0.1667, 0.4145], ["C", 0.3333, 0.5, 0.4145], ["C", 0.5, 0.8333, 0.4145], ["C", 0.5, 0.3333, 0.4145], ["C", 0.6667, 0.6667, 0.4145], ["C", 0.8333, 0.0, 0.4145], ["C", 0.6667, 0.1667, 0.4145], ["C", 0.8333, 0.5, 0.4145], ["C", 0.0, 0.8333, 0.4145], ["C", 0.0, 0.3333, 0.4145], ["Si", 0.1667, 0.6667, 0.3785], ["Si", 0.3333, 0.0, 0.3785], ["Si", 0.1667, 0.1667, 0.3785], ["Si", 0.3333, 0.5, 0.3785], ["Si", 0.5, 0.8333, 0.3785], ["Si", 0.5, 0.3333, 0.3785], ["Si", 0.6667, 0.6667, 0.3785], ["Si", 0.8333, 0.0, 0.3785], ["Si", 0.6667, 0.1667, 0.3785], ["Si", 0.8333, 0.5, 0.3785], ["Si", 0.0, 0.8333, 0.3785], ["Si", 0.0, 0.3333, 0.3785], ["C", 1.0, 0.5, 0.3666], ["C", 0.1667, 0.8333, 0.3666], ["C", 0.0, 0.0, 0.3666], ["C", 0.1667, 0.3333, 0.3666], ["C", 0.3333, 0.6667, 0.3666], ["C", 0.3333, 0.1667, 0.3666], ["C", 0.5, 0.5, 0.3666], ["C", 0.6667, 0.8333, 0.3666], ["C", 0.5, 1.0, 0.3666], ["C", 0.6667, 0.3333, 0.3666], ["C", 0.8333, 0.6667, 0.3666], ["C", 0.8333, 0.1667, 0.3666], ["Si", 1.0, 0.5, 0.3305], ["Si", 0.1667, 0.8333, 0.3305], ["Si", 0.0, 0.0, 0.3305], ["Si", 0.1667, 0.3333, 0.3305], ["Si", 0.3333, 0.6667, 0.3305], ["Si", 0.3333, 0.1667, 0.3305], ["Si", 0.5, 0.5, 0.3305], ["Si", 0.6667, 0.8333, 0.3305], ["Si", 0.5, 1.0, 0.3305], ["Si", 0.6667, 0.3333, 0.3305], ["Si", 0.8333, 0.6667, 0.3305], ["Si", 0.8333, 0.1667, 0.3305], ["C", 0.1667, 0.6667, 0.3185], ["C", 0.3333, 0.0, 0.3185], ["C", 0.1667, 0.1667, 0.3185], ["C", 0.3333, 0.5, 0.3185], ["C", 0.5, 0.8333, 0.3185], ["C", 0.5, 0.3333, 0.3185], ["C", 0.6667, 0.6667, 0.3185], ["C", 0.8333, 0.0, 0.3185], ["C", 0.6667, 0.1667, 0.3185], ["C", 0.8333, 0.5, 0.3185], ["C", 0.0, 0.8333, 0.3185], ["C", 0.0, 0.3333, 0.3185], ["H", 0.1667, 0.6667, 0.2981], ["H", 0.3333, 0.0, 0.2981], ["H", 0.1667, 0.1667, 0.2981], ["H", 0.3333, 0.5, 0.2981], ["H", 0.5, 0.8333, 0.2981], ["H", 0.5, 0.3333, 0.2981], ["H", 0.6667, 0.6667, 0.2981], ["H", 0.8333, 0.0, 0.2981], ["H", 0.6667, 0.1667, 0.2981], ["H", 0.8333, 0.5, 0.2981], ["H", 0.0, 0.8333, 0.2981], ["H", 0.0, 0.3333, 0.2981], ["Si", 0.9975, 0.4968, 0.0033], ["Si", 0.1638, 0.8242, 0.9987], ["Si", 0.9961, 0.9971, 0.9972], ["Si", 0.1698, 0.3434, 0.9985], ["Si", 0.3334, 0.6703, 0.0065], ["Si", 0.3302, 0.1642, 0.997], ["Si", 0.5029, 0.5091, 0.9975], ["Si", 0.6578, 0.8397, 0.9993], ["Si", 0.4949, 0.9846, 0.9991], ["Si", 0.6636, 0.329, 0.998], ["Si", 0.834, 0.6671, 0.9999], ["Si", 0.8339, 0.1687, 0.9994], ["C", 0.1636, 0.6642, 0.0136], ["C", 0.3317, 0.9962, 0.0098], ["C", 0.1644, 0.1681, 0.0094], ["C", 0.3361, 0.5016, 0.0122], ["C", 0.4996, 0.8324, 0.0152], ["C", 0.4983, 0.3353, 0.0095], ["C", 0.6675, 0.6724, 0.0106], ["C", 0.8327, 0.0005, 0.0108], ["C", 0.6624, 0.1618, 0.0107], ["C", 0.8282, 0.4968, 0.012], ["C", 0.0015, 0.8342, 0.011], ["C", 0.0006, 0.332, 0.0125], ["Si", 0.166, 0.6667, 0.0493], ["Si", 0.3333, 0.9999, 0.047], ["Si", 0.1659, 0.1666, 0.0468], ["Si", 0.3343, 0.4995, 0.0485], ["Si", 0.5009, 0.8339, 0.0498], ["Si", 0.4997, 0.3337, 0.0468], ["Si", 0.6667, 0.6681, 0.0474], ["Si", 0.8335, 0.9997, 0.0474], ["Si", 0.6653, 0.1656, 0.0473], ["Si", 0.8321, 0.499, 0.0482], ["Si", 0.0006, 0.8344, 0.0474], ["Si", 0.0, 0.3325, 0.0483], ["C", 0.1667, 0.5, 0.0599], ["C", 0.3333, 0.8333, 0.0599], ["C", 0.1667, 1.0, 0.0599], ["C", 0.3333, 0.3333, 0.0599], ["C", 0.5, 0.6667, 0.0599], ["C", 0.5, 0.1667, 0.0599], ["C", 0.6667, 0.5, 0.0599], ["C", 0.8333, 0.8333, 0.0599], ["C", 0.6667, 1.0, 0.0599], ["C", 0.8333, 0.3333, 0.0599], ["C", 0.0, 0.6667, 0.0599], ["C", 0.0, 0.1667, 0.0599], ["Si", 0.1667, 0.5, 0.096], ["Si", 0.3333, 0.8333, 0.096], ["Si", 0.1667, 1.0, 0.096], ["Si", 0.3333, 0.3333, 0.096], ["Si", 0.5, 0.6667, 0.096], ["Si", 0.5, 0.1667, 0.096], ["Si", 0.6667, 0.5, 0.096], ["Si", 0.8333, 0.8333, 0.096], ["Si", 0.6667, 1.0, 0.096], ["Si", 0.8333, 0.3333, 0.096], ["Si", 0.0, 0.6667, 0.096], ["Si", 0.0, 0.1667, 0.096], ["C", 0.1667, 0.6667, 0.1081], ["C", 0.3333, 0.0, 0.1081], ["C", 0.1667, 0.1667, 0.1081], ["C", 0.3333, 0.5, 0.1081], ["C", 0.5, 0.8333, 0.1081], ["C", 0.5, 0.3333, 0.1081], ["C", 0.6667, 0.6667, 0.1081], ["C", 0.8333, 0.0, 0.1081], ["C", 0.6667, 0.1667, 0.1081], ["C", 0.8333, 0.5, 0.1081], ["C", 0.0, 0.8333, 0.1081], ["C", 0.0, 0.3333, 0.1081], ["Si", 0.1667, 0.6667, 0.144], ["Si", 0.3333, 0.0, 0.144], ["Si", 0.1667, 0.1667, 0.144], ["Si", 0.3333, 0.5, 0.144], ["Si", 0.5, 0.8333, 0.144], ["Si", 0.5, 0.3333, 0.144], ["Si", 0.6667, 0.6667, 0.144], ["Si", 0.8333, 0.0, 0.144], ["Si", 0.6667, 0.1667, 0.144], ["Si", 0.8333, 0.5, 0.144], ["Si", 0.0, 0.8333, 0.144], ["Si", 0.0, 0.3333, 0.144], ["C", 1.0, 0.5, 0.1559], ["C", 0.1667, 0.8333, 0.1559], ["C", 0.0, 0.0, 0.1559], ["C", 0.1667, 0.3333, 0.1559], ["C", 0.3333, 0.6667, 0.1559], ["C", 0.3333, 0.1667, 0.1559], ["C", 0.5, 0.5, 0.1559], ["C", 0.6667, 0.8333, 0.1559], ["C", 0.5, 1.0, 0.1559], ["C", 0.6667, 0.3333, 0.1559], ["C", 0.8333, 0.6667, 0.1559], ["C", 0.8333, 0.1667, 0.1559], ["Si", 1.0, 0.5, 0.1921], ["Si", 0.1667, 0.8333, 0.1921], ["Si", 0.0, 0.0, 0.1921], ["Si", 0.1667, 0.3333, 0.1921], ["Si", 0.3333, 0.6667, 0.1921], ["Si", 0.3333, 0.1667, 0.1921], ["Si", 0.5, 0.5, 0.1921], ["Si", 0.6667, 0.8333, 0.1921], ["Si", 0.5, 1.0, 0.1921], ["Si", 0.6667, 0.3333, 0.1921], ["Si", 0.8333, 0.6667, 0.1921], ["Si", 0.8333, 0.1667, 0.1921], ["C", 0.1667, 0.6667, 0.2041], ["C", 0.3333, 0.0, 0.2041], ["C", 0.1667, 0.1667, 0.2041], ["C", 0.3333, 0.5, 0.2041], ["C", 0.5, 0.8333, 0.2041], ["C", 0.5, 0.3333, 0.2041], ["C", 0.6667, 0.6667, 0.2041], ["C", 0.8333, 0.0, 0.2041], ["C", 0.6667, 0.1667, 0.2041], ["C", 0.8333, 0.5, 0.2041], ["C", 0.0, 0.8333, 0.2041], ["C", 0.0, 0.3333, 0.2041], ["H", 0.1667, 0.6667, 0.2245], ["H", 0.3333, 0.0, 0.2245], ["H", 0.1667, 0.1667, 0.2245], ["H", 0.3333, 0.5, 0.2245], ["H", 0.5, 0.8333, 0.2245], ["H", 0.5, 0.3333, 0.2245], ["H", 0.6667, 0.6667, 0.2245], ["H", 0.8333, 0.0, 0.2245], ["H", 0.6667, 0.1667, 0.2245], ["H", 0.8333, 0.5, 0.2245], ["H", 0.0, 0.8333, 0.2245], ["H", 0.0, 0.3333, 0.2245], ["O", 0.182, 0.382, 0.9679], ["N", 0.0325, 0.3649, 0.8518], ["Sr", 0.3766, 0.9105, 0.8904], ["Al", 0.9641, 0.6451, 0.5663], ["N", 0.5275, 0.2131, 0.6033], ["N", 0.1155, 0.7157, 0.75], ["Sr", 0.2335, 0.8717, 0.711], ["Sr", 0.489, 0.5334, 0.7314], ["Sr", 0.8599, 0.3844, 0.8237], ["Al", 0.0833, 0.5491, 0.7319], ["Al", 0.8649, 0.6644, 0.8964], ["O", 0.8794, 0.5881, 0.8667], ["Sr", 0.9976, 0.9198, 0.6565], ["O", 0.4468, 0.0393, 0.6832], ["O", 0.6253, 0.9993, 0.8743], ["N", 0.6081, 0.8651, 0.9669], ["O", 0.6695, 0.3277, 0.9666], ["N", 0.3009, 0.3767, 0.8253], ["O", 0.1592, 0.7888, 0.9684], ["Sr", 0.5588, 0.0319, 0.8308], ["O", 0.291, 0.9122, 0.848], ["Sr", 0.6872, 0.3153, 0.884], ["O", 0.8892, 0.4356, 0.7359], ["Sr", 0.6194, 0.9606, 0.6932], ["Al", 0.2758, 0.5619, 0.701], ["Al", 0.4155, 0.2763, 0.6174], ["Al", 0.1533, 0.6973, 0.7824], ["O", 0.3492, 0.669, 0.8987], ["Sr", 0.5919, 0.7553, 0.8773], ["N", 0.2088, 0.4718, 0.7338], ["O", 0.972, 0.6177, 0.5985], ["N", 0.4893, 0.0194, 0.5565], ["O", 0.5042, 0.5347, 0.9664], ["Sr", 0.7971, 0.2839, 0.5917], ["Sr", 0.0701, 0.5176, 0.89], ["Sr", 0.4436, 0.4634, 0.5687], ["O", 0.8908, 0.2916, 0.9121], ["O", 0.3661, 0.6625, 0.5537], ["N", 0.7566, 0.1235, 0.7975], ["Sr", 0.3267, 0.1611, 0.8503], ["Sr", 0.5563, 0.4929, 0.8207], ["Al", 0.5022, 0.1862, 0.5687], ["N", 0.0534, 0.0755, 0.8429], ["O", 0.8133, 0.0754, 0.7233], ["O", 0.5918, 0.2808, 0.8394], ["O", 0.9856, 0.9875, 0.9653], ["Sr", 0.5905, 0.7921, 0.7876], ["N", 0.8168, 0.6705, 0.5558], ["Sr", 0.7539, 0.1971, 0.7537], ["Sr", 0.9082, 0.5201, 0.9469], ["Sr", 0.2639, 0.4452, 0.7802], ["O", 0.2992, 0.6837, 0.7935], ["Sr", 0.8846, 0.1094, 0.8762], ["O", 0.0053, 0.642, 0.8033], ["O", 0.8202, 0.8059, 0.8969], ["O", 0.8443, 0.1845, 0.9687], ["O", 0.989, 0.9838, 0.5535], ["Sr", 0.7471, 0.7675, 0.9439], ["Sr", 0.0588, 0.2363, 0.7087], ["O", 0.6919, 0.0465, 0.6147], ["Sr", 0.0393, 0.1715, 0.5846], ["N", 0.2455, 0.1412, 0.6327], ["N", 0.8391, 0.8781, 0.6025], ["N", 0.7463, 0.8956, 0.6596], ["Sr", 0.8484, 0.6251, 0.7639], ["Sr", 0.2249, 0.3716, 0.6402], ["Sr", 0.9344, 0.0428, 0.799], ["O", 0.1821, 0.3607, 0.5545], ["O", 0.8735, 0.6447, 0.6541], ["O", 0.3244, 0.1555, 0.9659], ["Sr", 0.8754, 0.8872, 0.7256], ["Sr", 0.3643, 0.6525, 0.9491], ["Sr", 0.2937, 0.6132, 0.8377], ["O", 0.8495, 0.17, 0.5554], ["O", 0.8303, 0.8384, 0.7715], ["O", 0.8371, 0.6607, 0.9692], ["Sr", 0.6011, 0.6415, 0.6714], ["O", 0.2989, 0.8001, 0.6135], ["N", 0.1092, 0.0235, 0.6996], ["O", 0.132, 0.7962, 0.5542], ["O", 0.6768, 0.8299, 0.5528], ["O", 0.7254, 0.5167, 0.9142], ["O", 0.0354, 0.7178, 0.9117], ["O", 0.4614, 0.7052, 0.7021], ["O", 0.5221, 0.5428, 0.7759], ["Sr", 0.3382, 0.1903, 0.6802], ["O", 0.7212, 0.6265, 0.7127], ["O", 0.6597, 0.3372, 0.5539], ["N", 0.1229, 0.5976, 0.694], ["O", 0.4659, 0.1504, 0.9087], ["Al", 0.7615, 0.9427, 0.6267], ["Sr", 0.0321, 0.809, 0.8417], ["Sr", 0.0826, 0.6248, 0.6406], ["Sr", 0.7517, 0.6097, 0.6143], ["Al", 0.1252, 0.2726, 0.84], ["Sr", 0.4985, 0.3503, 0.9391], ["O", 0.9845, 0.5017, 0.5532], ["Sr", 0.6491, 0.1242, 0.9401], ["Sr", 0.1606, 0.9454, 0.94], ["O", 0.5553, 0.7214, 0.8321], ["Sr", 0.4761, 0.0195, 0.6369], ["Sr", 0.5277, 0.8675, 0.5832], ["O", 0.3048, 0.4248, 0.6845], ["O", 0.0469, 0.3724, 0.6129], ["N", 0.3391, 0.1908, 0.5576], ["Al", 0.8304, 0.8413, 0.5687], ["Sr", 0.1798, 0.5684, 0.5846], ["N", 0.4586, 0.4664, 0.6153], ["Sr", 0.0187, 0.2058, 0.942], ["Sr", 0.2226, 0.9566, 0.5907], ["N", 0.5008, 0.9143, 0.968], ["Sr", 0.8527, 0.5227, 0.6942]]}, "structure_after_r2scan": {"lattice_angstrom": [[9.228, 5.328, 0.0], [-9.228, 5.328, 0.0], [0.0, 0.0, 52.441]], "sites_fractional": [["Si", 0.9977, 0.4963, 0.5219], ["Si", 0.1621, 0.8269, 0.5232], ["Si", 0.9989, 0.9971, 0.5222], ["Si", 0.1662, 0.3349, 0.5238], ["Si", 0.3424, 0.669, 0.5233], ["Si", 0.3264, 0.1648, 0.526], ["Si", 0.5003, 0.499, 0.5125], ["Si", 0.6668, 0.8365, 0.5221], ["Si", 0.4969, 0.0029, 0.5251], ["Si", 0.6692, 0.3336, 0.5231], ["Si", 0.828, 0.6648, 0.5231], ["Si", 0.8353, 0.1658, 0.5249], ["C", 0.1696, 0.6638, 0.5114], ["C", 0.3278, 0.9983, 0.5119], ["C", 0.1647, 0.1672, 0.5117], ["C", 0.3325, 0.499, 0.5098], ["C", 0.5015, 0.8373, 0.5111], ["C", 0.4989, 0.3302, 0.5109], ["C", 0.6661, 0.6686, 0.5097], ["C", 0.8339, 0.0002, 0.5106], ["C", 0.6681, 0.1669, 0.5116], ["C", 0.8321, 0.5006, 0.5106], ["C", 0.9975, 0.8299, 0.5105], ["C", 0.9999, 0.3322, 0.5111], ["Si", 0.1679, 0.6668, 0.4751], ["Si", 0.3315, 0.9994, 0.4757], ["Si", 0.1659, 0.166, 0.4754], ["Si", 0.3315, 0.4996, 0.4736], ["Si", 0.5002, 0.8353, 0.4751], ["Si", 0.4993, 0.3309, 0.474], ["Si", 0.6681, 0.6683, 0.4734], ["Si", 0.8332, 0.001, 0.4749], ["Si", 0.6676, 0.1665, 0.4755], ["Si", 0.8335, 0.5, 0.4747], ["Si", 0.0001, 0.8326, 0.4748], ["Si", 0.9993, 0.3322, 0.4751], ["C", 0.1667, 0.5, 0.4627], ["C", 0.3333, 0.8333, 0.4627], ["C", 0.1667, 1.0, 0.4627], ["C", 0.3333, 0.3333, 0.4627], ["C", 0.5, 0.6667, 0.4627], ["C", 0.5, 0.1667, 0.4627], ["C", 0.6667, 0.5, 0.4627], ["C", 0.8333, 0.8333, 0.4627], ["C", 0.6667, 1.0, 0.4627], ["C", 0.8333, 0.3333, 0.4627], ["C", 0.0, 0.6667, 0.4627], ["C", 0.0, 0.1667, 0.4627], ["Si", 0.1667, 0.5, 0.4265], ["Si", 0.3333, 0.8333, 0.4265], ["Si", 0.1667, 1.0, 0.4265], ["Si", 0.3333, 0.3333, 0.4265], ["Si", 0.5, 0.6667, 0.4265], ["Si", 0.5, 0.1667, 0.4265], ["Si", 0.6667, 0.5, 0.4265], ["Si", 0.8333, 0.8333, 0.4265], ["Si", 0.6667, 1.0, 0.4265], ["Si", 0.8333, 0.3333, 0.4265], ["Si", 0.0, 0.6667, 0.4265], ["Si", 0.0, 0.1667, 0.4265], ["C", 0.1667, 0.6667, 0.4145], ["C", 0.3333, 0.0, 0.4145], ["C", 0.1667, 0.1667, 0.4145], ["C", 0.3333, 0.5, 0.4145], ["C", 0.5, 0.8333, 0.4145], ["C", 0.5, 0.3333, 0.4145], ["C", 0.6667, 0.6667, 0.4145], ["C", 0.8333, 0.0, 0.4145], ["C", 0.6667, 0.1667, 0.4145], ["C", 0.8333, 0.5, 0.4145], ["C", 0.0, 0.8333, 0.4145], ["C", 0.0, 0.3333, 0.4145], ["Si", 0.1667, 0.6667, 0.3785], ["Si", 0.3333, 0.0, 0.3785], ["Si", 0.1667, 0.1667, 0.3785], ["Si", 0.3333, 0.5, 0.3785], ["Si", 0.5, 0.8333, 0.3785], ["Si", 0.5, 0.3333, 0.3785], ["Si", 0.6667, 0.6667, 0.3785], ["Si", 0.8333, 0.0, 0.3785], ["Si", 0.6667, 0.1667, 0.3785], ["Si", 0.8333, 0.5, 0.3785], ["Si", 0.0, 0.8333, 0.3785], ["Si", 0.0, 0.3333, 0.3785], ["C", 1.0, 0.5, 0.3666], ["C", 0.1667, 0.8333, 0.3666], ["C", 0.0, 0.0, 0.3666], ["C", 0.1667, 0.3333, 0.3666], ["C", 0.3333, 0.6667, 0.3666], ["C", 0.3333, 0.1667, 0.3666], ["C", 0.5, 0.5, 0.3666], ["C", 0.6667, 0.8333, 0.3666], ["C", 0.5, 1.0, 0.3666], ["C", 0.6667, 0.3333, 0.3666], ["C", 0.8333, 0.6667, 0.3666], ["C", 0.8333, 0.1667, 0.3666], ["Si", 1.0, 0.5, 0.3305], ["Si", 0.1667, 0.8333, 0.3305], ["Si", 0.0, 0.0, 0.3305], ["Si", 0.1667, 0.3333, 0.3305], ["Si", 0.3333, 0.6667, 0.3305], ["Si", 0.3333, 0.1667, 0.3305], ["Si", 0.5, 0.5, 0.3305], ["Si", 0.6667, 0.8333, 0.3305], ["Si", 0.5, 1.0, 0.3305], ["Si", 0.6667, 0.3333, 0.3305], ["Si", 0.8333, 0.6667, 0.3305], ["Si", 0.8333, 0.1667, 0.3305], ["C", 0.1667, 0.6667, 0.3185], ["C", 0.3333, 0.0, 0.3185], ["C", 0.1667, 0.1667, 0.3185], ["C", 0.3333, 0.5, 0.3185], ["C", 0.5, 0.8333, 0.3185], ["C", 0.5, 0.3333, 0.3185], ["C", 0.6667, 0.6667, 0.3185], ["C", 0.8333, 0.0, 0.3185], ["C", 0.6667, 0.1667, 0.3185], ["C", 0.8333, 0.5, 0.3185], ["C", 0.0, 0.8333, 0.3185], ["C", 0.0, 0.3333, 0.3185], ["H", 0.1667, 0.6667, 0.2981], ["H", 0.3333, 0.0, 0.2981], ["H", 0.1667, 0.1667, 0.2981], ["H", 0.3333, 0.5, 0.2981], ["H", 0.5, 0.8333, 0.2981], ["H", 0.5, 0.3333, 0.2981], ["H", 0.6667, 0.6667, 0.2981], ["H", 0.8333, 0.0, 0.2981], ["H", 0.6667, 0.1667, 0.2981], ["H", 0.8333, 0.5, 0.2981], ["H", 0.0, 0.8333, 0.2981], ["H", 0.0, 0.3333, 0.2981], ["Si", 0.9982, 0.4961, 0.0018], ["Si", 0.1662, 0.8254, 0.9988], ["Si", 0.9963, 0.9971, 0.9978], ["Si", 0.1695, 0.3433, 0.9992], ["Si", 0.3348, 0.6689, 0.0099], ["Si", 0.3303, 0.1644, 0.997], ["Si", 0.5039, 0.5082, 0.9978], ["Si", 0.6586, 0.8407, 0.9994], ["Si", 0.4966, 0.9876, 0.9991], ["Si", 0.6654, 0.3306, 0.9983], ["Si", 0.835, 0.6671, 0.9999], ["Si", 0.8358, 0.1697, 1.0], ["C", 0.1655, 0.6635, 0.0132], ["C", 0.3325, 0.9975, 0.0099], ["C", 0.1653, 0.1685, 0.0096], ["C", 0.3375, 0.5016, 0.0126], ["C", 0.5006, 0.8345, 0.0153], ["C", 0.4985, 0.3347, 0.0095], ["C", 0.6681, 0.6728, 0.0105], ["C", 0.8327, 0.0004, 0.0111], ["C", 0.6639, 0.1632, 0.0109], ["C", 0.8286, 0.4974, 0.0122], ["C", 0.0027, 0.8339, 0.0112], ["C", 0.0012, 0.3318, 0.013], ["Si", 0.1655, 0.6657, 0.0493], ["Si", 0.3335, 0.0002, 0.0469], ["Si", 0.1657, 0.1666, 0.0468], ["Si", 0.3344, 0.4992, 0.0489], ["Si", 0.5014, 0.8344, 0.05], ["Si", 0.5001, 0.3337, 0.0467], ["Si", 0.6673, 0.6681, 0.0472], ["Si", 0.8336, 0.9996, 0.0474], ["Si", 0.6656, 0.1661, 0.0473], ["Si", 0.8322, 0.4986, 0.0479], ["Si", 0.0008, 0.8343, 0.0474], ["Si", 0.9996, 0.3325, 0.0483], ["C", 0.1667, 0.5, 0.0599], ["C", 0.3333, 0.8333, 0.0599], ["C", 0.1667, 1.0, 0.0599], ["C", 0.3333, 0.3333, 0.0599], ["C", 0.5, 0.6667, 0.0599], ["C", 0.5, 0.1667, 0.0599], ["C", 0.6667, 0.5, 0.0599], ["C", 0.8333, 0.8333, 0.0599], ["C", 0.6667, 1.0, 0.0599], ["C", 0.8333, 0.3333, 0.0599], ["C", 0.0, 0.6667, 0.0599], ["C", 0.0, 0.1667, 0.0599], ["Si", 0.1667, 0.5, 0.096], ["Si", 0.3333, 0.8333, 0.096], ["Si", 0.1667, 1.0, 0.096], ["Si", 0.3333, 0.3333, 0.096], ["Si", 0.5, 0.6667, 0.096], ["Si", 0.5, 0.1667, 0.096], ["Si", 0.6667, 0.5, 0.096], ["Si", 0.8333, 0.8333, 0.096], ["Si", 0.6667, 1.0, 0.096], ["Si", 0.8333, 0.3333, 0.096], ["Si", 0.0, 0.6667, 0.096], ["Si", 0.0, 0.1667, 0.096], ["C", 0.1667, 0.6667, 0.1081], ["C", 0.3333, 0.0, 0.1081], ["C", 0.1667, 0.1667, 0.1081], ["C", 0.3333, 0.5, 0.1081], ["C", 0.5, 0.8333, 0.1081], ["C", 0.5, 0.3333, 0.1081], ["C", 0.6667, 0.6667, 0.1081], ["C", 0.8333, 0.0, 0.1081], ["C", 0.6667, 0.1667, 0.1081], ["C", 0.8333, 0.5, 0.1081], ["C", 0.0, 0.8333, 0.1081], ["C", 0.0, 0.3333, 0.1081], ["Si", 0.1667, 0.6667, 0.144], ["Si", 0.3333, 0.0, 0.144], ["Si", 0.1667, 0.1667, 0.144], ["Si", 0.3333, 0.5, 0.144], ["Si", 0.5, 0.8333, 0.144], ["Si", 0.5, 0.3333, 0.144], ["Si", 0.6667, 0.6667, 0.144], ["Si", 0.8333, 0.0, 0.144], ["Si", 0.6667, 0.1667, 0.144], ["Si", 0.8333, 0.5, 0.144], ["Si", 0.0, 0.8333, 0.144], ["Si", 0.0, 0.3333, 0.144], ["C", 1.0, 0.5, 0.1559], ["C", 0.1667, 0.8333, 0.1559], ["C", 0.0, 0.0, 0.1559], ["C", 0.1667, 0.3333, 0.1559], ["C", 0.3333, 0.6667, 0.1559], ["C", 0.3333, 0.1667, 0.1559], ["C", 0.5, 0.5, 0.1559], ["C", 0.6667, 0.8333, 0.1559], ["C", 0.5, 1.0, 0.1559], ["C", 0.6667, 0.3333, 0.1559], ["C", 0.8333, 0.6667, 0.1559], ["C", 0.8333, 0.1667, 0.1559], ["Si", 1.0, 0.5, 0.1921], ["Si", 0.1667, 0.8333, 0.1921], ["Si", 0.0, 0.0, 0.1921], ["Si", 0.1667, 0.3333, 0.1921], ["Si", 0.3333, 0.6667, 0.1921], ["Si", 0.3333, 0.1667, 0.1921], ["Si", 0.5, 0.5, 0.1921], ["Si", 0.6667, 0.8333, 0.1921], ["Si", 0.5, 1.0, 0.1921], ["Si", 0.6667, 0.3333, 0.1921], ["Si", 0.8333, 0.6667, 0.1921], ["Si", 0.8333, 0.1667, 0.1921], ["C", 0.1667, 0.6667, 0.2041], ["C", 0.3333, 0.0, 0.2041], ["C", 0.1667, 0.1667, 0.2041], ["C", 0.3333, 0.5, 0.2041], ["C", 0.5, 0.8333, 0.2041], ["C", 0.5, 0.3333, 0.2041], ["C", 0.6667, 0.6667, 0.2041], ["C", 0.8333, 0.0, 0.2041], ["C", 0.6667, 0.1667, 0.2041], ["C", 0.8333, 0.5, 0.2041], ["C", 0.0, 0.8333, 0.2041], ["C", 0.0, 0.3333, 0.2041], ["H", 0.1667, 0.6667, 0.2245], ["H", 0.3333, 0.0, 0.2245], ["H", 0.1667, 0.1667, 0.2245], ["H", 0.3333, 0.5, 0.2245], ["H", 0.5, 0.8333, 0.2245], ["H", 0.5, 0.3333, 0.2245], ["H", 0.6667, 0.6667, 0.2245], ["H", 0.8333, 0.0, 0.2245], ["H", 0.6667, 0.1667, 0.2245], ["H", 0.8333, 0.5, 0.2245], ["H", 0.0, 0.8333, 0.2245], ["H", 0.0, 0.3333, 0.2245], ["O", 0.1847, 0.3877, 0.9688], ["N", 0.062, 0.367, 0.8539], ["Sr", 0.4042, 0.913, 0.8923], ["Al", 0.9641, 0.6407, 0.5663], ["N", 0.5295, 0.1984, 0.6034], ["N", 0.143, 0.7009, 0.7513], ["Sr", 0.2478, 0.8554, 0.7115], ["Sr", 0.5018, 0.4934, 0.7321], ["Sr", 0.8863, 0.376, 0.8243], ["Al", 0.1082, 0.5331, 0.7333], ["Al", 0.8842, 0.6802, 0.8974], ["O", 0.8946, 0.6044, 0.8676], ["Sr", 0.0093, 0.91, 0.6572], ["O", 0.4597, 0.0238, 0.684], ["O", 0.6444, 0.9874, 0.8748], ["N", 0.6065, 0.8626, 0.9673], ["O", 0.6715, 0.3284, 0.9668], ["N", 0.3333, 0.3717, 0.8311], ["O", 0.1621, 0.7877, 0.9687], ["Sr", 0.5737, 0.0332, 0.8319], ["O", 0.3168, 0.9145, 0.8508], ["Sr", 0.7122, 0.3378, 0.8849], ["O", 0.914, 0.4212, 0.7377], ["Sr", 0.6326, 0.9434, 0.6932], ["Al", 0.302, 0.5477, 0.7032], ["Al", 0.4225, 0.2679, 0.6174], ["Al", 0.1707, 0.6709, 0.7836], ["O", 0.3702, 0.6699, 0.9006], ["Sr", 0.6184, 0.7513, 0.8772], ["N", 0.2303, 0.4514, 0.736], ["O", 0.9733, 0.6124, 0.5986], ["N", 0.4905, 0.0141, 0.5569], ["O", 0.5028, 0.5317, 0.9667], ["Sr", 0.7978, 0.2747, 0.5915], ["Sr", 0.0931, 0.5243, 0.8911], ["Sr", 0.4526, 0.46, 0.5682], ["O", 0.9046, 0.2994, 0.9125], ["O", 0.3701, 0.661, 0.5537], ["N", 0.7841, 0.1325, 0.8015], ["Sr", 0.3547, 0.1654, 0.8572], ["Sr", 0.5845, 0.4812, 0.8209], ["Al", 0.5029, 0.1801, 0.5687], ["N", 0.0683, 0.0682, 0.8463], ["O", 0.8275, 0.0606, 0.7235], ["O", 0.6172, 0.281, 0.8417], ["O", 0.9854, 0.9876, 0.9662], ["Sr", 0.5746, 0.7466, 0.7833], ["N", 0.8166, 0.6664, 0.5561], ["Sr", 0.7838, 0.1856, 0.7557], ["Sr", 0.9137, 0.5233, 0.9473], ["Sr", 0.263, 0.3956, 0.7824], ["O", 0.3047, 0.6405, 0.7954], ["Sr", 0.9031, 0.1121, 0.8791], ["O", 0.0262, 0.6303, 0.8044], ["O", 0.8478, 0.828, 0.8997], ["O", 0.8488, 0.1875, 0.9693], ["O", 0.9904, 0.9817, 0.5536], ["Sr", 0.7388, 0.7602, 0.9443], ["Sr", 0.0738, 0.2225, 0.7087], ["O", 0.6969, 0.0363, 0.6164], ["Sr", 0.0475, 0.1692, 0.5843], ["N", 0.2558, 0.1378, 0.6345], ["N", 0.8492, 0.874, 0.6026], ["N", 0.7568, 0.8759, 0.6596], ["Sr", 0.8732, 0.6122, 0.7631], ["Sr", 0.2436, 0.3749, 0.6412], ["Sr", 0.8741, 0.9681, 0.8109], ["O", 0.1853, 0.3595, 0.5546], ["O", 0.8751, 0.628, 0.656], ["O", 0.3235, 0.1554, 0.9657], ["Sr", 0.8868, 0.8732, 0.7281], ["Sr", 0.3616, 0.6595, 0.9513], ["Sr", 0.3232, 0.5985, 0.8398], ["O", 0.8527, 0.1679, 0.5557], ["O", 0.8276, 0.8105, 0.7737], ["O", 0.8408, 0.6637, 0.9692], ["Sr", 0.6278, 0.6263, 0.6735], ["O", 0.3006, 0.7895, 0.614], ["N", 0.1199, 0.0067, 0.7008], ["O", 0.1313, 0.7918, 0.5545], ["O", 0.6798, 0.8282, 0.5531], ["O", 0.7338, 0.535, 0.9144], ["O", 0.0493, 0.7169, 0.9128], ["O", 0.4888, 0.6876, 0.7056], ["O", 0.5196, 0.5027, 0.777], ["Sr", 0.3502, 0.1766, 0.6806], ["O", 0.7479, 0.6075, 0.7169], ["O", 0.6581, 0.3337, 0.5544], ["N", 0.1474, 0.5811, 0.6963], ["O", 0.4777, 0.165, 0.9052], ["Al", 0.7677, 0.9312, 0.6271], ["Sr", 0.0645, 0.8084, 0.841], ["Sr", 0.0852, 0.6081, 0.6389], ["Sr", 0.756, 0.607, 0.6147], ["Al", 0.1462, 0.2646, 0.8419], ["Sr", 0.5021, 0.3499, 0.9393], ["O", 0.9828, 0.4972, 0.5533], ["Sr", 0.6579, 0.1267, 0.9413], ["Sr", 0.1519, 0.9401, 0.9405], ["O", 0.6024, 0.7334, 0.83], ["Sr", 0.4788, 0.0074, 0.6371], ["Sr", 0.5296, 0.8627, 0.5832], ["O", 0.3295, 0.4116, 0.6861], ["O", 0.0583, 0.3754, 0.6149], ["N", 0.3393, 0.1855, 0.5583], ["Al", 0.8334, 0.8384, 0.5685], ["Sr", 0.1799, 0.5598, 0.583], ["N", 0.4696, 0.4589, 0.6152], ["Sr", 0.0249, 0.2071, 0.9433], ["Sr", 0.2263, 0.9506, 0.5905], ["N", 0.4994, 0.9209, 0.9682], ["Sr", 0.8751, 0.506, 0.6955]]}, "definitions": "The barrier for holes is the channel's valence edge less the insulator's, and that for electrons is the insulator's conduction edge less the channel's. By our own rule, the glass's valence edge passes over one filled level for every 20 anions, which in oxides usually puts it 0.2 to 0.7 eV under the highest, and with nitrogen can put it further. Its conduction edge passes over up to as many empty levels that are spread over fewer than ten atoms.", "notes_on_the_results": {"why_null": "Most of this design's stacks have no gap, so charge can cross their interfaces and pin the line-up. The mean barriers are left null, as are those of each stack with no gap."}, "run_times": ["r²SCAN and HSE06 on the channel's crystal (8 atoms): 8 s on 16 vCPUs (Intel Xeon).", "melt, quench and vibrations of the glass with PET-MAD, 6 runs (108 atoms): 1,659 to 2,059 s each on 4 vCPUs (AMD EPYC).", "r²SCAN relaxation of the glass in the DFT code, 5 runs (108 atoms): 147 to 1,600 s each on 16 vCPUs (AMD EPYC, Intel Xeon).", "levels of the glass in the DFT code, once with HSE06 and twice with dielectric-dependent PBE0, 5 runs (108 atoms): 513 to 756 s each on 16 vCPUs (Intel Xeon).", "r²SCAN relaxation of the glass in the DFT code, with no result: 1,129 s on 16 vCPUs (Intel Xeon).", "melt and quench of the insulator on the channel with PET-MAD, 10 runs (280 atoms): 734 to 1,917 s each on 16 vCPUs (AMD EPYC, Intel Xeon).", "r²SCAN relaxation of the stack in the DFT code, 10 runs (376 atoms): 388 to 1,860 s each on 16 vCPUs (Intel Xeon)."]}